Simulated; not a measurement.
{"formula": "BaMg2CrN4", "space_group": "Pmn2_1", "property": "Bader charges", "method": {"name": "r²SCAN, with Bader's analysis of the density", "program": "our DFT code", "known_error": "In our tests on over 100 crystals, our DFT code's and VASP's mean charges of an element differed by 0.01 e in the median, and by about 0.3 e at most, in perchlorates, where our DFT code's match a calculation with all the electrons."}, "notes": ["Sites are numbered by element in the order of the structure's list, and are given only where an element's atoms differ by 0.05 e or more.", "A Bader charge is not an oxidation state: in a salt it's usually smaller, and in an alloy it also counts how the atoms share the space.", "Our own script averages the atoms' charges, and gives any maximum of the density on a bond between two like atoms of a non-metal or metalloid to those atoms.", "The remaining notes are on the crystal's structure and ground state.", "The gap in r²SCAN is typically 20 to 30% too narrow, by our tests."], "structure": {"cell": {"a": 7.385, "b": 5.556, "c": 5.558}, "sites": [["Ba", "2a", 0, 0.1604, 0], ["Mg", "4b", 0.241, 0.3357, 0.4945], ["Cr", "2a", 0, 0.7916, 0.4911], ["N", "2a", 0, 0.1101, 0.5072], ["N", "2a", 0, 0.7151, 0.1853], ["N", "4b", 0.1855, 0.6714, 0.6355]], "relaxed_in": "r²SCAN", "starting_structure": "a calculated one from the Alexandria database"}, "values": {"mean_charges_e": {"Ba": 1.4, "Mg": 1.69, "Cr": 1.83, "N": -1.66}, "charges_of_unlike_sites_e": {"N1": -1.69, "N2": -1.63, "N3": -1.65}, "mean_basin_volumes_Å3": {"Ba": 23.9, "Mg": 5.6, "Cr": 7.7, "N": 17.8}}, "ground_state": {"method": "r²SCAN", "program": "our DFT code", "energy_above_hull_meV_per_atom": 74, "magnetic_order": "none"}, "run_times": {"this_property": ["Our DFT code, r²SCAN single point with Bader charges (16 atoms, 200 k-points): 34 s on 4 vCPUs (AMD EPYC)."]}}